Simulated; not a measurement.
{"material": "amorphous SiO₂/largely crystalline HfO₂ with an oxide layer of 75% Mo and 25% Ti", "family": "dipole layers between amorphous silica and largely crystalline hafnia", "design": {"dopant": "Mo", "codopant": "Ti", "share": 25}, "added_cations_1e14_per_cm2": {"Mo": 5.44, "Ti": 1.81}, "method": "Learned potentials made this structure. NEP89 quenched the two films, and PET-MAD relaxed them, and then, with every mass set to 25 u, melted the middle of the stack at 5000 K, held it at 3200 K for 4.5 ps, cooled it to 1400 K in 9 ps and then to 100 K, and relaxed it. r²SCAN at 500 eV (PAW, Γ point, dipole correction) then relaxed it for up to 12 steps, towards 0.12 eV/Å. Atoms tagged 0 stayed where the potentials put them, and those tagged 2 moved as one body. The undoped stacks' and crystalline oxides' values were calculated beforehand in the DFT code, with the same PAW files. A threshold shift is the vacuum step of a blank, which is the same stack with a layer of HfO₂, less this stack's.", "check_against_measurements": "This method missed its check: for six elements, differences between mean shifts were 0.32 V off, where 0.25 was allowed and predicting no change gives 0.44. That supports a large change's direction, and not its size. The other quantities are unchecked. No measured shift was compared for Mo. Measured with Ti alone, in other stacks: about +0.25 V for 1 nm of its oxide (Maeng et al., Applied Physics Letters 96, 082905, 2010).", "limits": "There is no silicon channel, gate metal or fixed charge, and the layer was put at the interface by hand. The potentials have no explicit long-range electrostatics. PET-MAD's energies favour large dipoles more than r²SCAN's do, so it probably exaggerates differences between layers. The slab's free faces can set its gap. The melt's height is fixed by an assumed volume for each oxide, which the added thickness mostly repeats.", "note": "This is one small glass. Its step scatters from glass to glass by 0.6 to 1.2 V, depending on the layer, so only the mean of many is a prediction. A state's shares are as the DFT code divides it among the atoms, and another division would give other shares.", "zero_of_the_shifts": "The blank only adds HfO₂ to HfO₂, which should shift nothing, yet its vacuum step lies 0.26 ± 0.05 V from that of the stack with no layer, for an unknown cause. So the zero of these shifts is unsure by about that much, and those from the blank were mostly more negative than the measured ones.", "threshold_shift_of_all_cells_V": {"mean": -0.298, "standard_error": 0.073, "cells": 119, "mean_from_the_stack_with_no_layer": -0.015}, "r2SCAN": {"vacuum_step_hafnia_less_silica_eV": -0.849, "slab_gap_eV": 1.664, "highest_filled_state_shares": {"Si": 0.0, "O": 0.96, "Hf": 0.04, "Mo": 0.0, "Ti": 0.0}, "lowest_empty_state_shares": {"Si": 0.02, "O": 0.37, "Hf": 0.01, "Mo": 0.6, "Ti": 0.0}, "threshold_shift_V": -0.983, "largest_force_left_eV_per_angstrom": 0.087, "dopants": {"Mo": {"effective_coordination_number": 3.94, "oxygen_bond_angstrom": 1.779, "share_of_its_oxygens_on_Si": 0.28, "share_of_its_oxygens_on_Hf": 0.52}, "Ti": {"effective_coordination_number": 4.37, "oxygen_bond_angstrom": 1.898, "share_of_its_oxygens_on_Si": 0.09, "share_of_its_oxygens_on_Hf": 0.91}}, "Si_O_Si_bridges": 43, "oxygens_on_one_Si": 10, "O_O_bonds": 0}, "structure_from_the_learned_potentials": {"cell_angstrom": [10.5, 10.5, 30.0], "elements": "Si O O O O Si O Si O O O O O O O O Si O O O O Si Si O Si Si Si Si O O O O O O O O O Si O O O Si Si O O O Si O Si Si Si Si O O Si O O O O O O O Si Si O O Si Si O Si O O Hf O O O Hf O O Hf O Hf Hf Hf O O O Hf Hf Hf O O O O O O O O O O O Hf O Hf Hf O O O Hf Hf O Hf O Hf O O O O O Hf Hf O O O O O Hf O O O O Hf Hf O Hf O O O O O O O Hf Hf O O O O Mo O O Mo Ti Mo O O O O O O O O O O O Ti Mo Mo O O O O Mo O", "tags": "111110011001101000000000011101110111111111001001100110110110101100000001212111111121211212121212122122221121111111212222212221112212211122221222111111111111111111111111111111", "positions_angstrom": [[1.209, 9.363, 11.194], [5.39, 7.311, 11.43], [8.112, 10.17, 13.139], [1.119, 7.835, 10.765], [4.125, 0.187, 10.263], [8.188, 0.898, 6.716], [1.486, 5.811, 5.068], [3.47, 0.386, 11.712], [0.269, 5.844, 12.218], [5.612, 6.841, 7.064], [10.018, 4.666, 8.327], [8.449, 3.547, 10.279], [8.902, 4.644, 13.741], [2.063, 1.444, 7.687], [8.586, 9.225, 10.447], [3.98, 1.221, 5.739], [5.26, 0.381, 6.31], [0.76, 6.857, 7.383], [5.217, 0.581, 7.91], [10.128, 4.132, 5.82], [8.543, 2.496, 7.043], [6.962, 6.324, 7.862], [1.515, 7.2, 5.977], [6.756, 0.891, 5.904], [4.861, 9.972, 9.018], [1.409, 6.301, 11.158], [9.621, 2.422, 10.474], [7.759, 0.701, 14.366], [9.312, 0.175, 5.742], [2.626, 1.791, 11.674], [8.261, 5.88, 11.524], [2.182, 3.859, 13.307], [3.102, 7.544, 6.19], [10.451, 9.806, 12.095], [4.467, 0.447, 12.957], [2.523, 9.629, 12.08], [6.232, 9.403, 9.62], [8.347, 3.542, 14.775], [1.409, 10.317, 9.903], [10.388, 1.781, 9.17], [6.878, 5.507, 9.261], [4.682, 1.042, 14.441], [1.259, 4.335, 5.781], [4.125, 8.691, 8.325], [1.412, 5.542, 9.736], [7.865, 5.227, 6.997], [2.407, 1.551, 6.057], [9.127, 7.224, 13.779], [9.262, 5.9, 12.788], [0.943, 5.465, 8.204], [9.067, 4.085, 7.076], [7.713, 9.165, 9.056], [6.2, 0.658, 14.729], [0.387, 9.993, 7.606], [8.927, 10.196, 11.718], [8.143, 2.21, 13.871], [1.448, 0.438, 5.361], [8.844, 1.22, 11.207], [2.847, 6.05, 11.854], [7.754, 7.709, 8.295], [0.292, 3.025, 11.47], [8.077, 10.421, 8.062], [7.444, 4.802, 10.603], [1.52, 2.657, 12.44], [0.643, 8.482, 5.424], [5.111, 9.277, 5.985], [0.287, 9.986, 5.983], [4.492, 8.036, 6.868], [2.027, 2.975, 5.323], [0.948, 0.635, 8.608], [1.867, 4.512, 7.284], [0.855, 1.687, 13.671], [8.49, 9.568, 23.394], [4.203, 4.297, 16.288], [4.609, 9.562, 24.88], [8.552, 2.437, 21.336], [9.458, 0.803, 20.534], [3.815, 0.565, 15.704], [2.406, 4.48, 19.756], [6.191, 7.725, 17.988], [4.654, 7.905, 19.379], [5.716, 7.588, 21.057], [0.655, 0.807, 24.491], [2.547, 7.912, 20.084], [7.375, 0.82, 23.111], [0.945, 1.017, 20.203], [7.316, 7.852, 16.13], [5.907, 0.814, 24.504], [0.645, 9.697, 17.883], [3.247, 6.053, 23.4], [2.912, 9.588, 21.189], [1.8, 9.555, 24.918], [4.472, 7.87, 16.535], [4.609, 6.056, 24.882], [6.077, 5.547, 20.787], [1.802, 6.052, 24.919], [2.07, 3.083, 15.865], [7.055, 6.068, 24.932], [1.804, 2.553, 24.918], [7.392, 7.777, 19.596], [4.659, 4.312, 22.917], [0.658, 7.805, 24.495], [4.656, 0.81, 22.919], [0.656, 4.305, 24.494], [4.296, 0.432, 17.682], [0.554, 8.693, 19.583], [4.612, 2.564, 24.874], [3.315, 2.426, 21.242], [5.994, 0.893, 21.072], [9.472, 7.639, 20.569], [4.607, 0.605, 19.724], [2.902, 3.737, 17.929], [7.169, 3.844, 15.781], [7.686, 4.197, 20.641], [9.902, 0.819, 22.907], [9.541, 0.321, 18.442], [9.907, 7.813, 22.912], [4.66, 7.804, 22.922], [9.86, 9.568, 24.865], [5.906, 4.315, 24.506], [8.493, 6.068, 23.4], [9.254, 5.88, 16.236], [7.378, 7.816, 23.114], [7.055, 2.566, 24.927], [7.052, 9.566, 24.924], [5.891, 1.886, 17.427], [4.362, 4.347, 20.749], [6.134, 9.471, 21.468], [2.129, 0.805, 23.103], [9.861, 6.063, 24.873], [9.804, 6.418, 18.854], [8.491, 2.569, 23.396], [3.245, 9.556, 23.401], [8.95, 9.52, 21.248], [7.5, 0.7, 17.66], [2.563, 5.986, 15.274], [9.904, 4.316, 22.911], [2.133, 7.803, 23.11], [7.377, 4.322, 23.116], [2.129, 4.304, 23.105], [9.976, 4.025, 20.057], [9.863, 2.564, 24.867], [5.908, 7.812, 24.509], [3.245, 2.556, 23.396], [7.567, 3.795, 18.695], [7.473, 0.819, 19.688], [8.566, 6.009, 21.319], [0.988, 6.548, 20.685], [2.818, 7.316, 16.471], [8.448, 0.469, 15.812], [6.002, 2.994, 21.018], [3.635, 4.307, 14.55], [6.276, 4.044, 17.487], [4.633, 5.829, 11.194], [0.978, 4.498, 17.729], [4.673, 5.284, 13.646], [9.945, 8.527, 16.654], [4.233, 5.774, 9.56], [2.654, 9.749, 18.444], [4.722, 4.036, 18.775], [6.029, 4.476, 11.375], [2.884, 1.84, 18.356], [4.414, 2.66, 14.231], [2.359, 6.85, 18.151], [1.835, 8.684, 16.078], [2.724, 0.899, 20.336], [0.686, 2.139, 15.419], [8.948, 7.42, 15.66], [6.106, 9.804, 17.626], [9.72, 3.128, 15.715], [6.205, 5.825, 17.531], [0.807, 0.755, 16.414], [0.525, 5.191, 19.357], [3.641, 6.379, 21.206]]}, "structure_after_r2SCAN": {"cell_angstrom": [10.5, 10.5, 30.0], "elements": "Si O O O O Si O Si O O O O O O O O Si O O O O Si Si O Si Si Si Si O O O O O O O O O Si O O O Si Si O O O Si O Si Si Si Si O O Si O O O O O O O Si Si O O Si Si O Si O O Hf O O O Hf O O Hf O Hf Hf Hf O O O Hf Hf Hf O O O O O O O O O O O Hf O Hf Hf O O O Hf Hf O Hf O Hf O O O O O Hf Hf O O O O O Hf O O O O Hf Hf O Hf O O O O O O O Hf Hf O O O O Mo O O Mo Ti Mo O O O O O O O O O O O Ti Mo Mo O O O O Mo O", "tags": "111110011001101000000000011101110111111111001001100110110110101100000001212111111121211212121212122122221121111111212222212221112212211122221222111111111111111111111111111111", "positions_angstrom": [[1.205, 9.313, 11.163], [5.459, 7.295, 11.464], [8.084, 10.002, 13.023], [1.086, 7.786, 10.74], [4.081, 0.173, 10.21], [8.188, 0.898, 6.716], [1.486, 5.811, 5.068], [3.474, 0.301, 11.675], [0.334, 5.707, 12.152], [5.612, 6.841, 7.064], [10.018, 4.666, 8.327], [8.43, 3.485, 10.24], [8.989, 4.484, 13.652], [2.063, 1.444, 7.687], [8.628, 9.132, 10.382], [3.98, 1.221, 5.739], [5.26, 0.381, 6.31], [0.76, 6.857, 7.383], [5.217, 0.581, 7.91], [10.128, 4.132, 5.82], [8.543, 2.496, 7.043], [6.962, 6.324, 7.862], [1.515, 7.2, 5.977], [6.756, 0.891, 5.904], [4.861, 9.972, 9.018], [1.451, 6.267, 11.13], [9.586, 2.353, 10.441], [7.842, 0.54, 14.257], [9.312, 0.175, 5.742], [2.636, 1.7, 11.653], [8.307, 5.807, 11.5], [2.188, 3.755, 13.213], [3.102, 7.544, 6.19], [10.456, 9.775, 12.057], [4.563, 0.304, 12.833], [2.529, 9.546, 12.043], [6.239, 9.418, 9.623], [8.487, 3.339, 14.666], [1.399, 10.295, 9.89], [10.375, 1.768, 9.128], [6.905, 5.501, 9.254], [4.76, 0.902, 14.311], [1.259, 4.335, 5.781], [4.125, 8.691, 8.325], [1.475, 5.512, 9.71], [7.865, 5.227, 6.997], [2.407, 1.551, 6.057], [9.254, 7.098, 13.714], [9.338, 5.773, 12.738], [0.943, 5.465, 8.204], [9.067, 4.085, 7.076], [7.71, 9.157, 9.037], [6.289, 0.621, 14.614], [0.387, 9.993, 7.606], [8.93, 10.107, 11.643], [8.338, 2.01, 13.75], [1.448, 0.438, 5.361], [8.804, 1.122, 11.112], [2.885, 6.084, 11.845], [7.754, 7.709, 8.295], [0.263, 2.914, 11.446], [8.077, 10.421, 8.062], [7.458, 4.761, 10.579], [1.5, 2.541, 12.394], [0.643, 8.482, 5.424], [5.111, 9.277, 5.985], [0.287, 9.986, 5.983], [4.492, 8.036, 6.868], [2.027, 2.975, 5.323], [0.948, 0.635, 8.608], [1.867, 4.512, 7.284], [0.878, 1.524, 13.588], [8.629, 9.092, 23.216], [4.264, 4.173, 16.138], [4.748, 9.085, 24.702], [8.689, 1.99, 21.17], [9.564, 0.364, 20.362], [3.898, 0.328, 15.529], [2.535, 4.03, 19.596], [6.316, 7.377, 17.842], [4.791, 7.467, 19.245], [5.892, 7.137, 20.896], [0.794, 0.33, 24.312], [2.692, 7.402, 19.948], [7.514, 0.343, 22.932], [1.07, 0.382, 19.788], [7.464, 7.596, 16.054], [6.045, 0.338, 24.326], [0.832, 9.487, 17.896], [3.386, 5.576, 23.221], [3.045, 9.12, 21.02], [1.939, 9.078, 24.74], [4.602, 7.47, 16.375], [4.748, 5.579, 24.703], [6.222, 5.085, 20.644], [1.94, 5.575, 24.74], [2.211, 2.807, 15.712], [7.193, 5.591, 24.754], [1.943, 2.076, 24.739], [7.52, 7.362, 19.442], [4.798, 3.835, 22.738], [0.796, 7.328, 24.317], [4.794, 0.333, 22.74], [0.795, 3.828, 24.316], [4.437, 0.112, 17.487], [0.727, 8.192, 19.389], [4.751, 2.087, 24.695], [3.421, 1.932, 21.048], [6.098, 0.435, 20.931], [9.634, 7.18, 20.4], [4.741, 0.182, 19.553], [3.044, 3.396, 17.758], [7.253, 3.563, 15.623], [7.824, 3.747, 20.481], [10.041, 0.342, 22.729], [9.593, -0.013, 18.286], [10.045, 7.337, 22.733], [4.798, 7.328, 22.744], [9.998, 9.092, 24.687], [6.045, 3.838, 24.328], [8.631, 5.591, 23.221], [9.432, 5.668, 16.119], [7.516, 7.34, 22.936], [7.194, 2.089, 24.748], [7.191, 9.089, 24.745], [5.981, 1.562, 17.291], [4.498, 3.882, 20.578], [6.292, 9.018, 21.33], [2.267, 0.328, 22.924], [9.999, 5.586, 24.694], [9.91, 5.945, 18.702], [8.629, 2.092, 23.217], [3.384, 9.079, 23.223], [9.122, 9.066, 21.059], [7.608, 0.382, 17.543], [2.54, 5.751, 15.079], [10.043, 3.84, 22.732], [2.272, 7.326, 22.931], [7.516, 3.845, 22.937], [2.268, 3.827, 22.926], [10.11, 3.521, 19.864], [10.002, 2.088, 24.689], [6.047, 7.335, 24.33], [3.384, 2.08, 23.218], [7.734, 3.324, 18.522], [7.584, 0.368, 19.574], [8.711, 5.555, 21.137], [1.107, 6.061, 20.536], [2.922, 6.999, 16.342], [8.534, 0.218, 15.677], [6.137, 2.534, 20.829], [3.665, 4.157, 14.419], [6.432, 3.699, 17.36], [4.678, 5.826, 11.217], [1.106, 4.103, 17.555], [4.702, 5.14, 13.499], [10.099, 8.313, 16.609], [4.28, 5.786, 9.58], [2.857, 9.44, 18.347], [4.874, 3.682, 18.596], [6.049, 4.439, 11.346], [3.053, 1.504, 18.149], [4.439, 2.512, 14.102], [2.536, 6.435, 18.008], [1.99, 8.424, 16.067], [2.889, 0.378, 20.133], [0.772, 1.906, 15.352], [9.116, 7.229, 15.597], [6.226, 9.473, 17.463], [9.828, 2.94, 15.634], [6.403, 5.476, 17.415], [0.879, 0.508, 16.328], [0.636, 4.728, 19.196], [3.758, 5.898, 21.037]]}, "run_times": ["melt and quench of 2 cells with the learned potential PET-MAD, 64 runs (174 atoms): 2,381 to 6,620 s each on 4 vCPUs (AMD EPYC, Intel Xeon).", "r²SCAN relaxation, 127 runs (174 atoms): 99 to 1,526 s each on 16 vCPUs (AMD EPYC, Intel Xeon).", "HSE06 single point, 4 runs (174 atoms): 614 to 946 s each on 16 vCPUs (AMD EPYC, Intel Xeon)."]}